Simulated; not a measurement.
{"formula": "PuO(CO3)", "space_group": "P6_3/mmc", "property": "magnetic ground state among collinear orders", "method": {"name": "r²SCAN+U (U = 1 eV on Pu)", "program": "dft", "known_error": "Our tests don't give its error for the magnetic order of a compound of Np or Pu, and it can choose the wrong order, or give one to a crystal that really has none."}, "notes": ["The moments are spins alone, and a site's is that within a sphere whose radius is about 0.4 of its atom's shortest bond.", "A label such as O1 counts that element's sites, in the structure's order.", "The values with spin–orbit coupling rest on a further run, with no atom moved and the spins started along c. All the others leave it out. A small change in an actinide's spin doesn't show that the coupling matters little.", "The moments on plutonium are the spins alone, without the orbital moment, which opposes the spin and is usually as large or larger. The real moments on plutonium, and their order, may be quite different, or they may vanish.", "With spin–orbit coupling a gap in r²SCAN+U is usually too narrow, so it needn't be nearer the real one than the gap without."], "caution": "Some of these results are doubtful; see the notes after them.", "values": {"magnetic_order": "antiferromagnetic", "kind_of_order_is_decided_in_this_method": true, "net_moment_μB_per_formula_unit": 0.0, "site_moments_μB": {"Pu": [3.46, -3.46], "O1": [0.13, -0.13]}, "with_spin_orbit": {"sizes_of_spin_moments_μB": {"Pu": 3.31}}, "without_it_on_the_same_k_points": {"sizes_of_spin_moments_μB": {"Pu": 3.46}}, "list_of_orders": [{"order": "the ground state's order (spins opposed in none of the Pu–Pu pairs at 4.13 Å, all at 4.99 Å and half at 5.01 Å)", "energy_meV_per_magnetic_atom": -0.6}, {"order": "parallel spins", "energy_meV_per_magnetic_atom": 0}, {"order": "spins opposed in none of the Pu–Pu pairs at 4.13 Å, none at 4.99 Å and all at 5.01 Å", "energy_meV_per_magnetic_atom": 0.0}, {"order": "spins opposed in half of the Pu–Pu pairs at 4.13 Å, all at 4.99 Å and half at 5.01 Å", "energy_meV_per_magnetic_atom": 17.1}]}, "structure": {"cell": {"a": 5.003, "c": 8.261}, "sites": [["Pu", "2b", 0, 0, 0.25], ["C", "2c", "1/3", "2/3", 0.25], ["O", "2a", 0, 0, 0], ["O", "6h", 0.4811, 0.9622, 0.25]], "relaxed_in": "r²SCAN+U (U = 1 eV on Pu)", "starting_structure": "a calculated one from the Alexandria database"}, "ground_state": {"method": "r²SCAN+U", "program": "dft", "energy_above_hull_meV_per_atom": 36}, "notes_on_the_results": {"notes": ["By their coarse meshes of k-points, the list's energies can be several meV off.", "Spins are parallel out to 4.13 Å, and opposed in 2/3 of the Pu–Pu pairs at 5.00 Å and in 2/3 at 6.49 Å. The spins form alternating (100) layers, 4.3 Å apart. The pairs that O bridges at over 140° are Pu–O–Pu at 4.13 Å (180°), all parallel; and Pu–O–Pu at 5.00 Å (172°), 2/3 opposed.", "This is the lowest state found from nine collinear starts. The list's distances and energies, per Pu, are from rougher runs with fewer k-points, on the structure relaxed from parallel spins. With the full k-points, and relaxed only where that promised a gain, this state lies 0.6 meV per Pu below parallel spins. Relaxing this order promised next to no gain, so its structure is the one to which the parallel start relaxed. The list leaves out further states, from +17.7 up.", "An order of the f orbitals strains the crystal by up to 0.3%, which is averaged out in the structure that is given.", "The electrons with a U may settle in several states, and this is the lowest that a search found in this cell. The orbitals with a U have less symmetry than the starting structure, and the atoms were free to follow. A run that starts from free atoms' orbitals, with high parallel spins, ends instead in another insulating state. That lies 46 meV per atom above the lowest state that a search of the orbitals finds, with both on a starting guess that a learned potential had relaxed and DFT hadn't."]}}